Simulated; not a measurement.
{"material": "amorphous SiO₂/largely crystalline HfO₂ with an oxide layer of 75% Pa and 25% V", "family": "dipole layers between amorphous silica and largely crystalline hafnia", "design": {"dopant": "V", "codopant": "Pa", "share": 75}, "added_cations_1e14_per_cm2": {"Pa": 5.44, "V": 1.81}, "method": "Learned potentials made this structure. NEP89 quenched the two films, and PET-MAD relaxed them, and then, with every mass set to 25 u, melted the middle of the stack at 5000 K, held it at 3200 K for 4.5 ps, cooled it to 1400 K in 9 ps and then to 100 K, and relaxed it. r²SCAN at 500 eV (PAW, Γ point, dipole correction) then relaxed it for up to 12 steps, towards 0.12 eV/Å. Atoms tagged 0 stayed where the potentials put them, and those tagged 2 moved as one body. The undoped stacks' and crystalline oxides' values were calculated beforehand in the DFT code, with the same PAW files. A threshold shift is the vacuum step of a blank, which is the same stack with a layer of HfO₂, less this stack's.", "check_against_measurements": "This method missed its check: for six elements, differences between mean shifts were 0.32 V off, where 0.25 was allowed and predicting no change gives 0.44. That supports a large change's direction, and not its size. The other quantities are unchecked. No measured shift was compared for Pa. No measured shift was compared for V.", "limits": "There is no silicon channel, gate metal or fixed charge, and the layer was put at the interface by hand. The potentials have no explicit long-range electrostatics. PET-MAD's energies favour large dipoles more than r²SCAN's do, so it probably exaggerates differences between layers. The slab's free faces can set its gap. The melt's height is fixed by an assumed volume for each oxide, which the added thickness mostly repeats.", "note": "This is one small glass. Its step scatters from glass to glass by 0.6 to 1.2 V, depending on the layer, so only the mean of many is a prediction. A state's shares are as the DFT code divides it among the atoms, and another division would give other shares.", "zero_of_the_shifts": "The blank only adds HfO₂ to HfO₂, which should shift nothing, yet its vacuum step lies 0.26 ± 0.05 V from that of the stack with no layer, for an unknown cause. So the zero of these shifts is unsure by about that much, and those from the blank were mostly more negative than the measured ones.", "threshold_shift_of_all_cells_V": {"mean": -0.267, "standard_error": 0.06, "cells": 127, "mean_from_the_stack_with_no_layer": -0.001}, "r2SCAN": {"vacuum_step_hafnia_less_silica_eV": 1.113, "slab_gap_eV": 2.395, "highest_filled_state_shares": {"O": 0.95, "Si": 0.0, "Hf": 0.05, "Pa": 0.0, "V": 0.0}, "lowest_empty_state_shares": {"O": 0.22, "Si": 0.0, "Hf": 0.02, "Pa": 0.11, "V": 0.65}, "threshold_shift_V": -2.633, "largest_force_left_eV_per_angstrom": 0.635, "dopants": {"Pa": {"effective_coordination_number": 5.49, "oxygen_bond_angstrom": 2.184, "share_of_its_oxygens_on_Si": 0.23, "share_of_its_oxygens_on_Hf": 0.6}, "V": {"effective_coordination_number": 4.14, "oxygen_bond_angstrom": 1.734, "share_of_its_oxygens_on_Si": 0.0, "share_of_its_oxygens_on_Hf": 0.5}}, "Si_O_Si_bridges": 44, "oxygens_on_one_Si": 7, "O_O_bonds": 0}, "structure_from_the_learned_potentials": {"cell_angstrom": [10.5, 10.5, 30.0], "elements": "O Si O Si O O O Si O O Si Si O O Si Si O Si O Si O O O O O O Si O O Si Si O Si O O O O O O O O O Si O Si Si Si Si O O O O O O O O Si Si O O O O Si Si O O Si O O O O Si O O Hf O Hf O O O O O O O Hf Hf O Hf O O O O O O O O O O O Hf O Hf O O O Hf Hf O Hf O Hf O O O O Hf O O O O O Hf Hf Hf O Hf O Hf O O O O O Hf Hf O Hf Hf Hf O Hf O Hf O O Pa O Pa Pa O O O O O O V Pa O O O V O Pa O O Pa O O O O O O", "tags": "1001101011100111000101100011100111001000000110010111100010001011001111101211211111111112221221112222222121112221222121212221111122212112222111221111111111111111111111111111", "positions_angstrom": [[5.947, 0.485, 14.65], [8.084, 5.656, 6.792], [2.458, 1.23, 7.988], [1.458, 1.949, 11.313], [4.328, 6.367, 10.094], [4.621, 7.228, 5.697], [2.228, 2.846, 10.122], [8.967, 0.831, 7.376], [1.368, 7.105, 13.803], [6.093, 8.359, 10.779], [5.667, 2.884, 11.32], [7.81, 8.662, 6.994], [7.625, 8.585, 8.627], [8.168, 6.747, 10.624], [2.231, 7.42, 12.479], [6.186, 8.819, 9.302], [8.011, 5.58, 8.42], [2.859, 3.557, 5.959], [8.404, 7.239, 6.465], [7.114, 7.349, 11.647], [5.014, 1.647, 7.435], [9.661, 9.825, 13.86], [10.442, 2.484, 11.608], [6.356, 9.006, 6.362], [0.539, 3.223, 8.157], [4.599, 8.04, 8.16], [7.514, 3.791, 13.308], [9.606, 4.621, 10.603], [3.303, 7.258, 16.054], [5.016, 5.669, 6.111], [3.93, 6.607, 8.587], [7.636, 2.279, 13.883], [1.215, 7.385, 9.48], [5.412, 1.676, 12.4], [9.648, 1.973, 6.428], [4.716, 5.544, 7.689], [1.217, 0.536, 10.592], [10.43, 6.488, 9.144], [6.643, 5.344, 6.027], [5.637, 10.237, 8.95], [2.336, 6.854, 8.344], [2.965, 3.714, 7.57], [6.07, 1.26, 8.582], [9.007, 4.381, 13.156], [4.599, 5.708, 11.547], [10.417, 3.417, 6.638], [4.815, 8.59, 6.631], [8.78, 9.605, 12.558], [9.85, 0.458, 8.671], [9.534, 9.626, 11.068], [7.537, 0.154, 12.395], [7.057, 3.578, 11.728], [1.605, 7.033, 11.002], [3.967, 4.629, 5.364], [7.546, 1.38, 7.934], [0.984, 8.976, 9.236], [6.663, 1.103, 13.363], [3.644, 0.997, 6.846], [3.87, 9.921, 6.416], [9.304, 4.615, 6.407], [3.499, 4.301, 14.466], [1.226, 3.705, 5.655], [9.064, 5.81, 9.687], [10.148, 4.036, 12.034], [8.76, 9.914, 6.588], [3.258, 1.998, 5.599], [0.075, 10.158, 9.916], [7.951, 8.175, 12.708], [5.819, 2.224, 9.839], [1.028, 4.452, 12.753], [3.141, 1.499, 15.208], [2.073, 2.758, 8.523], [4.681, 10.327, 16.981], [3.256, 9.24, 22.814], [6.423, 0.881, 16.666], [1.449, 7.832, 20.916], [1.504, 8.126, 23.1], [8.431, 6.042, 20.451], [1.359, 0.202, 20.694], [8.355, 0.088, 16.524], [4.936, 7.854, 21.082], [4.525, 5.386, 20.319], [1.664, 9.536, 15.117], [4.989, 2.829, 21.063], [3.495, 0.303, 20.819], [3.317, 3.713, 20.202], [3.464, 1.646, 19.398], [10.255, 0.213, 24.202], [8.503, 4.311, 24.628], [5.002, 4.31, 24.636], [9.99, 0.363, 18.969], [8.506, 1.505, 24.577], [1.506, 9.565, 24.626], [7.044, 0.599, 18.688], [1.198, 5.066, 15.987], [1.614, 2.86, 21.047], [10.254, 9.241, 22.813], [8.503, 9.563, 24.628], [5.004, 6.753, 24.579], [3.256, 5.46, 24.204], [10.251, 1.463, 22.618], [3.256, 0.21, 24.205], [1.501, 6.754, 24.571], [10.35, 8.996, 17.05], [1.5, 1.506, 24.575], [10.421, 1.778, 20.403], [10.388, 6.494, 20.135], [10.413, 5.95, 18.224], [6.754, 0.211, 24.205], [3.257, 3.991, 22.814], [8.502, 2.875, 23.102], [8.485, 2.252, 20.96], [6.75, 3.992, 22.815], [3.256, 1.464, 22.622], [5.005, 9.562, 24.632], [1.044, 4.291, 17.967], [6.749, 6.714, 22.623], [5.151, 4.936, 16.726], [6.752, 9.242, 22.812], [2.984, 3.737, 18.223], [10.254, 6.713, 22.618], [8.503, 8.126, 23.102], [6.753, 5.46, 24.206], [3.242, 7.014, 20.198], [2.338, 1.772, 12.652], [1.081, 9.394, 19.181], [4.774, 7.352, 18.578], [8.467, 9.573, 18.515], [1.507, 4.312, 24.628], [3.255, 6.714, 22.621], [5.008, 1.504, 24.581], [5.415, 0.146, 20.836], [8.505, 6.752, 24.572], [3.159, 1.699, 17.364], [6.579, 1.692, 20.415], [10.255, 3.989, 22.813], [5.004, 8.124, 23.104], [1.506, 2.875, 23.101], [10.255, 5.46, 24.202], [5.127, 2.398, 17.091], [3.702, 8.679, 17.582], [0.105, 1.905, 14.519], [5.003, 2.874, 23.105], [6.753, 1.466, 22.621], [7.355, 8.601, 19.999], [4.804, 5.892, 14.973], [1.846, 5.367, 19.954], [1.024, 7.21, 15.956], [1.729, 3.231, 14.493], [7.543, 5.344, 17.396], [6.598, 7.033, 15.33], [10.393, 3.169, 19.028], [6.506, 3.465, 19.07], [2.634, 8.97, 12.359], [2.085, 10.436, 17.641], [7.874, 6.73, 16.431], [3.461, 10.27, 13.92], [3.237, 9.176, 19.618], [6.42, 4.591, 14.149], [3.545, 6.36, 12.584], [6.423, 3.767, 17.429], [1.345, 2.503, 16.732], [10.426, 0.21, 15.777], [7.498, 2.745, 16.649], [4.57, 4.097, 11.394], [6.5, 6.772, 20.049], [1.954, 7.681, 18.176], [9.379, 6.796, 15.621], [7.655, 8.017, 17.495], [9.852, 8.332, 19.566], [6.033, 6.25, 12.123], [4.489, 8.697, 14.225]]}, "structure_after_r2SCAN": {"cell_angstrom": [10.5, 10.5, 30.0], "elements": "O Si O Si O O O Si O O Si Si O O Si Si O Si O Si O O O O O O Si O O Si Si O Si O O O O O O O O O Si O Si Si Si Si O O O O O O O O Si Si O O O O Si Si O O Si O O O O Si O O Hf O Hf O O O O O O O Hf Hf O Hf O O O O O O O O O O O Hf O Hf O O O Hf Hf O Hf O Hf O O O O Hf O O O O O Hf Hf Hf O Hf O Hf O O O O O Hf Hf O Hf Hf Hf O Hf O Hf O O Pa O Pa Pa O O O O O O V Pa O O O V O Pa O O Pa O O O O O O", "tags": "1001101011100111000101100011100111001000000110010111100010001011001111101211211111111112221221112222222121112221222121212221111122212112222111221111111111111111111111111111", "positions_angstrom": [[6.035, 0.371, 14.434], [8.084, 5.656, 6.792], [2.458, 1.23, 7.988], [1.491, 1.949, 11.284], [4.393, 6.397, 10.078], [4.621, 7.228, 5.697], [2.244, 2.865, 10.104], [8.967, 0.831, 7.376], [1.385, 7.205, 13.708], [6.132, 8.394, 10.803], [5.719, 2.937, 11.254], [7.81, 8.662, 6.994], [7.625, 8.585, 8.627], [8.178, 6.745, 10.618], [2.332, 7.46, 12.458], [6.204, 8.833, 9.323], [8.011, 5.58, 8.42], [2.859, 3.557, 5.959], [8.404, 7.239, 6.465], [7.156, 7.371, 11.654], [5.014, 1.647, 7.435], [9.729, 9.917, 13.782], [10.452, 2.448, 11.536], [6.356, 9.006, 6.362], [0.539, 3.223, 8.157], [4.599, 8.04, 8.16], [7.576, 3.808, 13.233], [9.597, 4.572, 10.518], [3.23, 6.867, 15.989], [5.016, 5.669, 6.111], [3.93, 6.607, 8.587], [7.698, 2.263, 13.712], [1.217, 7.395, 9.476], [5.487, 1.695, 12.282], [9.648, 1.973, 6.428], [4.716, 5.544, 7.689], [1.268, 0.54, 10.543], [10.43, 6.488, 9.144], [6.643, 5.344, 6.027], [5.637, 10.237, 8.95], [2.336, 6.854, 8.344], [2.965, 3.714, 7.57], [6.07, 1.26, 8.582], [9.07, 4.389, 13.069], [4.646, 5.732, 11.534], [10.417, 3.417, 6.638], [4.815, 8.59, 6.631], [8.847, 9.622, 12.508], [9.85, 0.458, 8.671], [9.602, 9.582, 11.032], [7.606, 0.15, 12.212], [7.101, 3.652, 11.64], [1.695, 7.121, 10.978], [3.967, 4.629, 5.364], [7.546, 1.38, 7.934], [0.984, 8.976, 9.236], [6.741, 1.091, 13.194], [3.644, 0.997, 6.846], [3.87, 9.921, 6.416], [9.304, 4.615, 6.407], [3.646, 4.309, 14.466], [1.226, 3.705, 5.655], [9.065, 5.806, 9.678], [10.186, 4.016, 11.938], [8.76, 9.914, 6.588], [3.258, 1.998, 5.599], [0.106, 10.169, 9.9], [8.007, 8.201, 12.698], [5.842, 2.282, 9.777], [1.099, 4.439, 12.566], [3.281, 1.567, 15.009], [2.073, 2.758, 8.523], [4.664, 10.498, 16.756], [3.437, 9.406, 22.462], [6.599, 0.818, 16.497], [1.674, 7.974, 20.594], [1.685, 8.292, 22.747], [8.666, 6.052, 20.105], [1.523, 0.339, 20.384], [8.367, -0.197, 16.352], [5.128, 7.968, 20.7], [4.681, 5.533, 19.905], [1.821, 9.64, 14.978], [5.227, 3.024, 20.695], [3.658, 0.344, 20.527], [3.491, 3.833, 19.9], [3.667, 1.754, 19.155], [10.436, 0.379, 23.85], [8.684, 4.477, 24.276], [5.183, 4.476, 24.283], [10.045, 0.398, 18.706], [8.687, 1.671, 24.225], [1.688, 9.731, 24.274], [7.127, 0.54, 18.473], [1.108, 4.991, 15.668], [1.75, 3.02, 20.687], [10.435, 9.407, 22.461], [8.684, 9.729, 24.276], [5.185, 6.919, 24.226], [3.437, 5.626, 23.852], [10.432, 1.629, 22.265], [3.437, 0.376, 23.853], [1.682, 6.92, 24.219], [10.493, 9.024, 16.862], [1.681, 1.672, 24.222], [10.564, 1.874, 20.084], [10.607, 6.579, 19.894], [10.674, 6.142, 17.817], [6.936, 0.377, 23.852], [3.438, 4.157, 22.461], [8.684, 3.041, 22.75], [8.655, 2.365, 20.619], [6.931, 4.158, 22.462], [3.437, 1.63, 22.27], [5.186, 9.728, 24.279], [1.177, 4.339, 17.683], [6.93, 6.88, 22.27], [5.46, 5.009, 16.711], [6.933, 9.408, 22.46], [3.124, 3.806, 17.929], [10.435, 6.879, 22.266], [8.684, 8.292, 22.75], [6.934, 5.626, 23.854], [3.429, 7.157, 19.803], [2.406, 1.8, 12.58], [1.245, 9.511, 18.894], [5.008, 7.523, 18.17], [8.583, 9.488, 18.345], [1.688, 4.478, 24.276], [3.437, 6.88, 22.268], [5.189, 1.67, 24.228], [5.557, 0.292, 20.634], [8.687, 6.918, 24.22], [3.328, 1.771, 17.156], [6.749, 1.788, 20.129], [10.436, 4.155, 22.461], [5.185, 8.29, 22.751], [1.687, 3.041, 22.748], [10.436, 5.626, 23.849], [5.328, 2.449, 16.864], [3.872, 8.663, 17.144], [0.207, 1.874, 14.408], [5.184, 3.04, 22.753], [6.934, 1.632, 22.268], [7.648, 8.656, 20.006], [4.886, 5.914, 14.971], [1.983, 5.498, 19.604], [0.99, 7.138, 15.898], [1.829, 3.267, 14.35], [8.025, 5.068, 16.605], [6.663, 7.123, 15.268], [10.475, 3.259, 18.682], [6.862, 3.557, 18.734], [2.998, 8.936, 12.398], [2.01, 10.678, 17.369], [8.022, 6.707, 16.214], [3.638, 10.261, 14.021], [3.43, 9.344, 19.2], [6.494, 4.586, 14.093], [3.587, 6.336, 12.578], [6.674, 3.692, 17.106], [1.515, 2.587, 16.471], [10.56, 0.28, 15.71], [7.718, 2.524, 16.378], [4.612, 4.132, 11.327], [6.725, 6.853, 19.83], [2.145, 7.827, 17.919], [9.414, 7.047, 15.29], [7.836, 7.62, 17.682], [10.075, 8.376, 19.314], [6.063, 6.291, 12.142], [4.431, 8.612, 14.817]]}, "run_times": ["melt and quench of 2 cells with the learned potential PET-MAD, 64 runs (172 atoms): 1,989 to 6,439 s each on 4 vCPUs (AMD EPYC, Intel Xeon).", "r²SCAN relaxation, 128 runs (172 atoms): 423 to 2,079 s each on 16 vCPUs (AMD EPYC, Intel Xeon).", "HSE06 single point, 4 runs (172 atoms): 623 to 1,666 s each on 16 vCPUs (AMD EPYC, Intel Xeon)."]}